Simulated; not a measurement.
{"formula": "ScAl3N4", "space_group": "Cm", "property": "effective masses", "method": {"name": "r²SCAN without spin–orbit coupling or phonons, as the bare bands' conductivity masses, averaged over each edge's carriers at 300 K", "program": "The DFT code and BoltzTraP2 26.3.1", "known_error": "We have no test on bands as narrow as its holes', whose masses depend strongly on the functional, and whose real carriers often hop as small polarons, while in our tests the electrons' masses of 12 semiconductors were 8% off HSE06's."}, "notes": ["A carrier's mass is the harmonic mean over directions.", "The distance to the next band is the least at one k-point, among the states within 0.1 eV of the edge.", "Coordinates of k are in the reciprocal axes of the conventional cell.", "The remaining notes are on the crystal's structure and ground state.", "The gap in r²SCAN is typically 20 to 30% too narrow, by our tests."], "caution": "Some of these results are doubtful; see the notes after them.", "values": {"electron_mass_mₑ": 0.34, "electron_masses_by_direction_mₑ": {"along b": 0.31, "at 8° from the normal to the ab plane": 0.32, "at 8° from a": 0.41}, "electron_density_of_states_mass_mₑ": 0.34, "effective_density_of_conduction_states_at_300_K_per_cm3": 4.9e+18, "conduction_bottom_at": "Γ", "distance_to_the_next_conduction_band_eV": 0.61, "hole_mass_mₑ": 4.0, "hole_masses_by_direction_mₑ": {"at 4° from c": 1.9, "along b": 5.7, "at 4° from the normal to the bc plane": 21}, "hole_density_of_states_mass_mₑ": 7.8, "effective_density_of_valence_states_at_300_K_per_cm3": 5.5e+20, "valence_top_at": "near k = (0, 0.46, 0.5)", "distance_to_the_next_valence_band_eV": 0.08}, "structure": {"cell": {"a": 11.564, "b": 3.205, "c": 5.596, "beta": 118.94}, "sites": [["Sc", "2a", 0, 0, 0], ["Al", "2a", 0.2402, 0, 0.8994], ["Al", "2a", 0.4946, 0, 0.4882], ["Al", "2a", 0.7479, 0, 0.4151], ["N", "2a", 0.052, 0, 0.6956], ["N", "2a", 0.3007, 0, 0.2941], ["N", "2a", 0.5628, 0, 0.2479], ["N", "2a", 0.7946, 0, 0.7943]], "relaxed_in": "r²SCAN", "starting_structure": "an ordered model of a disordered alloy, made by putting other elements into a structure from the Materials Project or the Crystallography Open Database and relaxing it with the learned potential PET-OMat"}, "ground_state": {"method": "r²SCAN", "program": "dft", "energy_above_hull_meV_per_atom": 157, "magnetic_order": "none"}, "notes_on_the_results": {"notes": ["HSE06 puts the valence top at zone-boundary point k = (0, 0, 0.5), so the holes' masses may differ from these."]}, "run_times": {"this_property": ["r²SCAN single point with band energies, 4 runs (8 atoms, 96 k-points): from 3 s (bands at 1 k-point) to 19 s (bands at 300 k-points) on 4 vCPUs (AMD EPYC), summing to 45 s.", "r²SCAN single point with band energies, 2 runs (8 atoms, 96 k-points, bands at 320 k-points): 6 to 9 s each on 16 vCPUs (AMD EPYC).", "BoltzTraP2, band interpolation and Boltzmann transport (8 atoms, 3 bands, 672 irreducible k-points): 8 s on 4 vCPUs (AMD EPYC).", "Together these used 7.5 vCPU-minutes."]}}